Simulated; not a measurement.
{"formula": "Li2PbBeO4", "space_group": "I-4", "property": "orbital make-up of the electronic states", "method": {"name": "r²SCAN, with Löwdin's projections of the states", "program": "our DFT code", "known_error": "In our tests on 61 crystals, our DFT code and VASP agreed within 0.05 eV on a centre and 1 point on a share nine times in ten, but another choice of orbitals often changes a share by 10 to 60% of itself, and typically moves a centre by 0.1 eV, or by 0.3 for an early metal's d and 0.7 for a metal's p."}, "notes": ["Our DFT code projects the states on free atoms' orbitals, made orthogonal by Löwdin's method, and our own script averages over energy, so counts and shares are approximate.", "A shell's centre is the mean energy of the middle 80% of its filled states, over all its element's atoms, and its marks are the means around their 10% and 90% points. Its count includes its share of the bonds, so a formally empty shell has one too.", "What a shell has below the lowest energy that is counted, as in the 2s bands of N, O and F, is left out, so its count can be short.", "Energies are from the valence-band top, and states are counted down to −12 eV, or −17 for Pb 6s. A shell may have gaps between its marks, so its centre is a mean and needn't be a level. Weight in a distant band can pull a mark far out, and the centre too.", "The shares of the highest filled and the lowest empty state are means over any states that are degenerate with them. Those within 0.3 eV can differ, since a flatter band nearby can outweigh that state.", "The rest of the states lies in shells that aren't named, such as most elements' outer s, or in no orbital, as between the atoms. Most metals' empty p shells aren't projected on, so their neighbours' counts and shares take in part of that weight.", "These states are calculated without spin–orbit coupling, which would split Pb 6p.", "The remaining notes are on the crystal's structure and ground state.", "The gap in r²SCAN is typically 20 to 30% too narrow, by our tests."], "values": {"filled_shells": {"Pb 6s": {"electrons_per_atom": 1.0, "centre_eV": -6.43, "lower_mark_eV": -6.6, "upper_mark_eV": -5.0}, "Pb 6p": {"electrons_per_atom": 1.0, "centre_eV": -2.62, "lower_mark_eV": -3.8, "upper_mark_eV": -1.0}, "O 2p": {"electrons_per_atom": 5.0, "centre_eV": -1.55, "lower_mark_eV": -3.8, "upper_mark_eV": -0.3}}, "shares_within_0.3_eV_of_the_valence_band_top_percent": {"O 2p": 97, "Pb 6p": 1, "the rest": 3}, "shares_within_0.3_eV_of_the_conduction_band_bottom_percent": {"O 2p": 48, "Pb 6s": 18, "the rest": 34}, "shares_of_the_highest_filled_state_percent": {"O 2p": 97, "the rest": 2}, "shares_of_the_lowest_empty_state_percent": {"O 2p": 44, "Pb 6s": 17, "the rest": 39}}, "structure": {"cell": {"a": 4.514, "c": 8.403}, "sites": [["Li", "2a", 0, 0, 0], ["Li", "2c", 0, 0.5, 0.25], ["Pb", "2b", 0, 0, 0.5], ["Be", "2d", 0, 0.5, 0.75], ["O", "8g", 0.205, 0.2691, 0.8573]], "relaxed_in": "r²SCAN", "starting_structure": "a calculated one from the Alexandria database"}, "ground_state": {"method": "r²SCAN", "program": "our DFT code", "energy_above_hull_meV_per_atom": 58, "magnetic_order": "none"}, "run_times": {"this_property": ["Our DFT code, r²SCAN single point with density of states (8 atoms, 7×7×7 k-mesh, 14×14×14 k-mesh for the density of states): 16 s on 16 vCPUs (Intel Xeon)."]}}